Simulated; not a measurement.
{"formula": "Na6CdO4", "space_group": "P4_2/nmc", "property": "relaxed structure and formation energy", "method": {"name": "r²SCAN", "program": "dft", "known_error": "On oxides and halides in our tests, it missed measured formation enthalpies by 0.07 eV per atom and volumes by 1% on average. Its competing phases and elements may have used any of our builds. Put on one zero, their energies agreed within 0.13 meV per atom in nine of ten, but about one magnetic run in fifty ended in another state."}, "notes": ["A learned potential took the relaxation's first steps, and DFT finished it. No distortion of lower symmetry was looked for, except any that an order of spins or orbitals brings, so the crystal may be unstable against one.", "The hull is built from a list of measured and predicted phases of these elements, in the same method. Most of those were relaxed by a learned potential and then loosely by DFT, which in a few left the potential's cell as it was.", "A label such as Na1 counts that element's sites, in the structure's order.", "The formation energy is relative to bcc Na, hcp Cd and O₂ molecules.", "The gap of an oxide of Zn, Cd, In or tetravalent Sn in r²SCAN is often half the real one."], "caution": "Some of these results are doubtful; see the notes after them.", "values": {"formation_energy_eV_per_atom": -1.37, "energy_above_hull_meV_per_atom": 0, "cohesive_energy_eV_per_atom": 3.09, "band_gap_eV": 1.92, "gap_is_direct": false, "least_direct_gap_eV": 1.93, "density_g_per_cm3": 3.31, "volume_Å3_per_atom": 14.36, "magnetic_order": "none", "dimensions_of_bonding": 3, "is_polar": false, "nearest_neighbours_Å": {"Cd–O": 2.24, "Na–O": 2.25}, "neighbours": {"Na1": "4 O (2 at 2.25 and 2 at 2.33 Å) [NaO₄ tetrahedron, angles 104 to 111°]", "Na2": "4 O (2 at 2.34 and 2 at 2.43 Å) [NaO₄, with angles of 93, 104, 107 and 133°]", "Cd": "4 O at 2.24 Å [CdO₄ tetrahedron, angles 104 to 122°]", "O": "1 Cd at 2.24 Å and 6 Na at 2.25 to 2.43 Å"}, "shortest_distances_of_other_pairs_Å": {"Na–Na": 2.73, "Na–Cd": 3.06}, "lowest_mixture_of_other_formulas": [{"formula": "Na14Cd2O9", "space_group": "P-3", "share_of_atoms": 0.909, "formation_energy_eV_per_atom": -1.365, "structure_is_from": "the Materials Project"}, {"formula": "Na2CdO2", "space_group": "C2/c", "share_of_atoms": 0.091, "formation_energy_eV_per_atom": -1.348, "structure_is_from": "our own calculations"}], "energy_above_that_mixture_meV_per_atom": -6}, "structure": {"origin_choice": 2, "cell": {"a": 7.598, "c": 5.471}, "sites": [["Na", "4d", 0.25, 0.25, 0.187], ["Na", "8f", 0.5345, 0.4655, 0.25], ["Cd", "2a", 0.75, 0.25, 0.75], ["O", "8g", 0.25, 0.0083, 0.449]], "relaxed_in": "r²SCAN", "before_relaxation": {"source": "a calculated one from the Alexandria database", "space_group": "P4_2/nmc", "origin_choice": 2, "cell": {"a": 7.729, "c": 5.549}, "sites": [["Na", "4d", 0.25, 0.25, 0.184], ["Na", "8f", 0.5349, 0.4651, 0.25], ["Cd", "2a", 0.75, 0.25, 0.75], ["O", "8g", 0.25, 0.0086, 0.4479]]}}, "notes_on_the_results": {"notes": ["Through its 4 O, Na1 shares edges with 6 Na, and corners with 8 Na (Na–O–Na 101 to 123°) and 4 Cd. Through its 4 O, Na2 shares edges with 4 Na and 1 Cd, and corners with 12 Na (Na–O–Na 89 to 161°) and 2 Cd. Through its 4 O, Cd shares edges with 4 Na, and corners with 16 Na.", "Learned potentials relaxed some other structures of this formula and put them higher, and DFT didn't calculate them, so one may still be lower. The nearest is in space group P6_3mc, and is estimated to lie about 40 meV per atom higher.", "The relaxed crystal is itself among the listed phases, one from Alexandria.", "No moments survive from a start with parallel spins.", "The band gap is indirect, from a point near k = (0.2, 0.2, 0) to Γ. At their nearest, the two edges' k-points lie 0.23 Å⁻¹ apart. The least direct gap lies at Γ. Here k is in the reciprocal axes of the conventional cell."]}, "run_times": {"relaxation_and_ground_state": ["The learned potential PET-MAD, first guess at the structure, which DFT may not use (22 atoms): 12 s on 4 vCPUs (AMD EPYC).", "r²SCAN single point, 2 runs (22 atoms): 20 s (45 k-points, spin-polarised) and 27 s (175 k-points) on 4 vCPUs (Intel Xeon).", "r²SCAN relaxation (22 atoms, 45 k-points, 5 steps): 11 s on 16 vCPUs (Intel Xeon).", "r²SCAN single point with band energies (22 atoms, 45 k-points, bands at 39 k-points): 11 s on 16 vCPUs (Intel Xeon).", "r²SCAN single point with band energies (22 atoms, 45 k-points, bands at 19 k-points): 18 s on 4 vCPUs (Intel Xeon).", "Together these used 11 vCPU-minutes."]}}